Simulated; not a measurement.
{"formula": "CaHfSiO5", "space_group": "C2/c", "property": "Seebeck coefficient against doping and temperature", "of": {"carriers": "electrons"}, "method": {"name": "Boltzmann equation at a constant relaxation time, on r²SCAN's bands with spin–orbit coupling", "program": "The DFT code and BoltzTraP2 26.3.1", "known_error": "In our only tests with gaps over 1 eV in r²SCAN, on three oxides and TiCoSb, whose gaps reach 2.2 eV, it fell short of all 14 measured coefficients, typically by a third."}, "notes": ["BoltzTraP2 interpolated the bands from 496 k-points that symmetry leaves distinct, and misses further points near the edges by about 2 meV.", "Each mass is that of one parabolic band with as many electrons and the same conductivity or Seebeck coefficient.", "The values without an axis are for grains of all orientations side by side. In so low a symmetry the axes are the conductivity's principal ones, which are found anew at each doping and temperature.", "While one sign of carrier conducts, the coefficient depends on how the relaxation time changes with energy, and not on its length. The second set of values has scattering in proportion to the density of states, which in doped crystals missed measurements by more, nearly always falling short, and sometimes had the wrong sign.", "Doping only moves the Fermi level in the static crystal's bands, which is crude at 10²¹ per cm³. Phonon drag and polarons are left out, and whether the crystal can be so doped or so heated isn't calculated.", "The remaining notes are on the crystal's structure and ground state.", "The gap in r²SCAN is typically 20 to 30% too narrow, by our tests."], "structure": {"cell": {"a": 6.738, "b": 8.904, "c": 7.367, "beta": 113.47}, "sites": [["Ca", "4e", 0, 0.3342, 0.25], ["Hf", "4a", 0, 0, 0], ["Si", "4e", 0, 0.6795, 0.25], ["O", "4e", 0, 0.0867, 0.25], ["O", "8f", 0.1064, 0.2141, 0.6302], ["O", "8f", 0.1753, 0.4345, 0.907]], "relaxed_in": "r²SCAN", "starting_structure": "a calculated one from the Alexandria database"}, "values": {"net_doping_per_cm3": [1e+18, 1e+19, 1e+20, 1e+21], "seebeck_coefficient_microvolt_per_K": {"300 K": [-488, -293, -126, -44], "600 K": [-597, -400, -216, -86], "900 K": [-667, -469, -278, -121]}, "seebeck_coefficient_with_scattering_by_density_of_states_microvolt_per_K": {"300 K": [-426, -234, -76, -3], "600 K": [-522, -325, -142, -13], "900 K": [-582, -384, -193, -35]}, "seebeck_coefficient_by_axis_microvolt_per_K": {"best conducting": {"300 K": [-488, -294, -125, -46], "600 K": [-597, -400, -216, -92], "900 K": [-670, -473, -282, -130]}, "second": {"300 K": [-486, -292, -124, -39], "600 K": [-593, -396, -211, -73], "900 K": [-657, -460, -268, -104]}, "third": {"300 K": [-487, -293, -127, -46], "600 K": [-601, -404, -221, -86], "900 K": [-670, -473, -281, -119]}}, "conductivity_over_relaxation_time_1e18_per_ohm_m_s": {"300 K": [0.03, 0.3, 2.8, 22], "600 K": [0.027, 0.26, 2.5, 20], "900 K": [0.022, 0.22, 2.2, 17]}, "conductivity_over_relaxation_time_by_axis_1e18_per_ohm_m_s": {"best conducting": {"300 K": [0.047, 0.47, 4.4, 34], "600 K": [0.042, 0.42, 4.0, 32], "900 K": [0.036, 0.36, 3.5, 27]}, "second": {"300 K": [0.023, 0.23, 2.1, 16], "600 K": [0.02, 0.2, 1.9, 14], "900 K": [0.017, 0.17, 1.6, 12]}, "third": {"300 K": [0.019, 0.19, 1.8, 15], "600 K": [0.017, 0.17, 1.7, 14], "900 K": [0.015, 0.15, 1.4, 11]}}, "fermi_level_above_the_conduction_band_bottom_eV": {"300 K": [-0.08, -0.02, 0.07, 0.28], "600 K": [-0.22, -0.1, 0.03, 0.25], "900 K": [-0.4, -0.22, -0.03, 0.21]}, "conductivity_mass_in_electron_masses": {"300 K": [0.94, 0.95, 1.0, 1.3], "600 K": [1.1, 1.1, 1.1, 1.4], "900 K": [1.3, 1.3, 1.3, 1.7]}, "seebeck_mass_in_electron_masses": {"300 K": [0.96, 0.96, 1.0, 1.5], "600 K": [1.1, 1.1, 1.2, 1.5], "900 K": [1.3, 1.3, 1.3, 1.5]}, "highest_power_factor_over_relaxation_time_1e10_W_per_m_K2_s": {"300 K": 4.9, "600 K": 16, "900 K": 26}, "doping_at_that_power_factor_per_cm3": {"300 K": 5e+20, "600 K": 5e+20, "900 K": 7e+20}, "seebeck_coefficient_at_that_power_factor_microvolt_per_K": {"300 K": -65, "600 K": -114, "900 K": -146}, "with_a_coefficient_of_at_least_100_microvolt_per_K": {"highest_power_factor_over_relaxation_time_1e10_W_per_m_K2_s": {"300 K": 4.4}, "doping_at_that_power_factor_per_cm3": {"300 K": 2e+20}, "seebeck_coefficient_at_that_power_factor_microvolt_per_K": {"300 K": -100}}, "gap_of_these_bands_eV": 5.56}, "ground_state": {"method": "r²SCAN", "program": "dft", "energy_above_hull_meV_per_atom": 7, "magnetic_order": "none"}, "notes_on_the_results": {"notes": ["The bands have a gap of 5.56 eV, against a gap of 5.59 eV without spin–orbit coupling.", "Within 0.3 eV of their bottom, the conduction bands have minima at Γ (one valley) and at Γ (one valley, 0.14 eV higher).", "The highest power factor is sought among the dopings of 10¹⁷ to 10²¹ per cm³ that give the coefficient the carriers' own sign, and leave the Fermi level within 0.5 eV of the gap. At 300 K its coefficient is under 100 μV/K in size, so the carriers' own conduction of heat would leave a poor thermoelectric."]}, "run_times": {"this_property": ["r²SCAN+SOC single point with band energies, 3 runs (16 atoms, 48 k-points): from 30 s (bands at 72 k-points) to 81 s (bands at 262 k-points) on 16 vCPUs (AMD EPYC), summing to 2.7 min.", "BoltzTraP2, band interpolation and Boltzmann transport (16 atoms, 15 bands, 496 irreducible k-points): 10 s on 4 vCPUs (AMD EPYC).", "BoltzTraP2, band interpolation and search for valleys (16 atoms, 15 bands, 496 irreducible k-points): 5 s on 4 vCPUs (AMD EPYC).", "Together these used 44 vCPU-minutes."]}}